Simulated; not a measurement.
{"formula": "CdGeAs2", "space_group": "I-42d", "property": "a U for most anions' p and metals' d shells, and the gap", "method": {"name": "ACBN0, starting from the crystal as relaxed in r²SCAN+rVV10", "program": "Octopus 16.4; Quantum ESPRESSO 7.5", "run_in": "PBEsol+U by ACBN0", "as_run": ["Octopus calculated a U, less its J, for each shell below, from its own orbitals and occupations by ACBN0, self-consistently in PBEsol, without spin or spin–orbit coupling and with no atom moved."], "by_quantity": ["band gap: PBEsol with ACBN0's U's"], "in_general": "ACBN0 gives most anions' p shells and most metals' filled or filling d shells a U, from their Hartree–Fock energy, self-consistently in PBEsol without spin–orbit coupling. Its orbitals aren't orthogonalised, which can change gaps by 1 eV. A magnet starts from its ground state's order, and its orbitals' states aren't searched. On 67 crystals, four magnetic, our tests missed measured gaps by 0.5 eV on average, and by up to 2.4. Octopus calculates the U's and the bands, and Quantum ESPRESSO checks the gap with the same U's. Our own scripts read the gaps from them."}, "notes": ["Octopus calculated a U, less its J, for each shell below, from its own orbitals and occupations by ACBN0, self-consistently in PBEsol, without spin or spin–orbit coupling and with no atom moved.", "Hubbard U: Cd 4d 14.38, Ge 3d 18.11 and As 4p 2.98 eV. No other shell gets one. A state counts towards a U by its share on that shell, so the U is smaller, often by half, where the shell's band mixes with another.", "The band edges were sought on the k-mesh, and at the ground state's own edges and nearest valleys."], "structure": {"cell": {"a": 5.956, "c": 11.243}, "sites": [["Cd", "4a", 0, 0, 0], ["Ge", "4b", 0, 0, 0.5], ["As", "8d", 0.2784, 0.25, 0.125]], "relaxed_in": "r²SCAN+rVV10", "starting_structure": "a calculated one from the Materials Project"}, "values": {"band_gap_by_ACBN0_in_eV": 0.24, "mean_U_of_the_most_electronegative_anion's_p_shell_by_ACBN0_in_eV": 3.0}, "notes_on_the_results": {"notes": ["Band gap: those U's give 0.24 eV (Quantum ESPRESSO, which checks it, gives 0.26 eV). It is direct. In plain PBEsol, on the same structure, the gap is 0.20 eV."]}, "run_times": {"this_calculation": ["Octopus, PBEsol ACBN0 self-consistent DFT+U ground state with a second run without U (8 atoms, 32 k-points, 42×36×42 real-space grid): 18 min on 16 vCPUs (AMD EPYC)."]}}